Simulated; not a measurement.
{"formula": "Bi2ZnCrO6", "space_group": "Cm", "property": "magnetocrystalline anisotropy and orbital moments", "method": {"name": "r²SCAN with spin–orbit coupling, in the projected form, by second variation", "program": "dft", "known_error": "Our tests hardly cover such a crystal, and so don't give its error. r²SCAN has no unique form for spins that can tilt. On 60 random magnets with small cells, in the DFT code but with older PAW data and coarser k-meshes, the spin–orbit part in its multicollinear form, which we trust less, differed from the projected form's by a median of 21%, and had the other sign for 6. In the projected form, second variation came within 10% of self-consistent runs for 56 of the 58 of those that had both."}, "notes": ["The anisotropy is for 0 K, and includes the dipolar energy. We haven't tested the orbital moments against measurements.", "An element's sites are numbered as they come in the structure.", "The remaining notes are on the crystal's structure and ground state.", "In our tests on oxides, the gap in r²SCAN with a U missed measured ones by 0.5 eV on average, and was about as often too wide as too narrow.", "r²SCAN+U can choose the wrong magnetic order, or give one to a crystal that really has none."], "caution": "Some of these results are doubtful; see the notes after them.", "structure": {"cell": {"a": 7.491, "b": 7.745, "c": 5.676, "beta": 128.7}, "sites": [["Bi", "4b", 0, 0.2286, 0], ["Zn", "2a", 0.4852, 0, 0.4655], ["Cr", "2a", 0.9248, 0, 0.3808], ["O", "2a", 0.0972, 0, 0.7745], ["O", "2a", 0.1541, 0, 0.321], ["O", "2a", 0.638, 0, 0.2645], ["O", "2a", 0.7406, 0, 0.8858], ["O", "4b", 0.3993, 0.2484, 0.307]], "relaxed_in": "r²SCAN+U (U = 1 eV on Cr)", "starting_structure": "a calculated one from the Alexandria database"}, "values": {"anisotropy_constant_MJ_per_m3": 0.042, "anisotropy_energy_meV_per_magnetic_atom": 0.034, "easy_axis": "b", "hard_axis": "[1 0 −0.71]", "direction_is_clear_of_the_known_error": false, "orbital_moments_μB": {"spins along b": {"Cr": -0.007, "O1": 0.001, "O5": -0.003}, "spins along [0.66 0 1]": {"Cr": -0.04, "O1": 0.003, "O5": 0.0}}}, "ground_state": {"method": "r²SCAN+U", "program": "dft", "energy_above_hull_meV_per_atom": 88, "magnetic_order": "antiferromagnetic"}, "notes_on_the_results": {"notes": ["In the calculated order, spins are opposed in all of the Cr–Cr pairs at 5.39 Å and in all at 5.68 Å. The real crystal's pattern can be another.", "These values may be far off, even in sign, since it is an insulator whose Cr has 2 of one spin's d orbitals, and none of the other's, over 80% full.", "Spin–orbit coupling is added to the collinear state by second variation. In r²SCAN the spin moments within atomic spheres are Cr ±1.55, O1 ±0.03 μB. This calculation leaves out the U, so its moments and gap differ from the ground state's. Without spin–orbit coupling, and on a rough k-mesh, the gap is about 0.9 eV.", "The easiest direction comes out as b. Spins along [0.66 0 1] cost 0.0340 meV per magnetic atom more, and along [1 0 −0.71], the hardest, 0.1615. The barrier between the first two is K = 0.042 MJ/m³, to within about 0.004 from the k-points and their smearing. K is less than semilocal functionals usually miss by in an insulator, so which direction is easier isn't settled.", "In meV per magnetic atom, the energy along [0.66 0 1] less that along b is made of +0.0312 from spin–orbit coupling in second variation and +0.0028 from the dipolar fields between the atoms (without a sample's shape). Half the change in each element's spin–orbit energy is Bi +0.1355, Zn −0.0002, Cr −0.0951, O −0.0042. That splits what two elements cause together equally between them, and would add up to the first part if second order were exact.", "Orbital moments are means over a site's atoms, projected on orthogonalised (Löwdin) atomic orbitals, in second variation, and positive where parallel to the atom's spin.", "The elements' parts nearly cancel, so second variation may be far off a self-consistent result.", "The dipolar part is summed over the spin density of the run without spin–orbit coupling. It leaves out each atom's field on itself, taking an atom to be all the points that lie nearest to it. With touching spheres as the atoms, it would be +0.0075 meV per magnetic atom, in place of +0.0028.", "In its projected form, r²SCAN sees the spin density only along the direction that is being tested, so a tilt of the spins away from that direction has no exchange field.", "The finest k-mesh has 600 points, with a smearing of 0.05 eV. The directions are compared by their free energies at that smearing. The PAW data and the cutoff, of 594 eV, are the defaults of the DFT code."]}, "run_times": {"this_property": ["r²SCAN single point, 2 runs (20 atoms, spin-polarised): 34 s (45 k-points) and 50 s (75 k-points) on 4 vCPUs (Intel Xeon).", "NumPy and SciPy, dipolar sum over the spin density: 14 s on 4 vCPUs (Intel Xeon).", "r²SCAN single point with force-theorem magnetic anisotropy, continued from the converged state (20 atoms, 75 k-points, 600-point k-mesh for the non-self-consistent bands, spin-polarised): 9.0 min on 4 vCPUs (Intel Xeon).", "Together these used 42 vCPU-minutes."]}}